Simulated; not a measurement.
{"formula": "Nb4AlSb2", "space_group": "I4/mcm", "property": "Mössbauer parameters", "of": {"nucleus": "121Sb"}, "method": {"name": "r²SCAN", "program": "dft", "known_error": "In our tests its isomer shifts missed 16 measured ones by 0.5 mm/s on average, and its quadrupole couplings missed 83 measured ones of various elements, three of them Sb's, by 10% in the median."}, "notes": ["The parameters are for atoms at rest. Velocities are for the γ ray of 37.13 keV. The coupling is eQVzz, for the ground level's tabulated quadrupole moment Q of −543 mb (Stone, IAEA, INDC(NDS)-0833, 2021).", "The isomer shift is against InSb, from the density at the nucleus by a straight line that is fitted to the measured shifts of 16 sites. In our tests that line put InSb itself at +0.47 mm/s, and not at zero. How well it ranks similar crystals hasn't been tested.", "Spin–orbit coupling is left out, which can move the gradients at and beside Sb. In our tests it moved some heavy elements' by next to nothing, and Bi's in Bi₂Se₃ by over half."], "structure": {"cell": {"a": 10.49, "c": 4.999}, "sites": [["Nb", "16k", 0.0862, 0.2096, 0], ["Al", "4a", 0, 0, 0.25], ["Sb", "8h", 0.1434, 0.6434, 0]], "relaxed_in": "r²SCAN", "starting_structure": "a calculated one, made by putting other elements into a structure from the Materials Project or the Crystallography Open Database and relaxing it with the learned potential PET-OMat"}, "values": {"sites": {"Sb": {"isomer_shift_mm_per_s": 1.59, "quadrupole_coupling_mm_per_s": -3.02, "Vzz_1e21_V_per_m2": 6.88, "asymmetry": 0.46, "Vzz_axis": "along c"}}}, "ground_state": {"method": "r²SCAN", "program": "dft", "energy_above_hull_meV_per_atom": 0, "magnetic_order": "none"}, "notes_on_the_results": {"notes": ["By Löwdin's projections, Sb's valence shell holds 1.48 s and 3.54 p electrons, of which the p orbital along the axis of Vzz holds 1.17 electrons, and the two across it 1.18 each on average. These counts move charge from anions to cations, so they compare only between sites with like neighbours, and to about 0.03 electron. In our tests an imbalance of under 0.2 electron followed the gradient poorly. In a few test crystals an s electron was worth about −19 mm/s of shift, and a p electron +1."]}, "run_times": {"this_property": ["r²SCAN single point with electric field gradients (14 atoms, 648 k-points): 12 s on 16 vCPUs (AMD EPYC).", "r²SCAN single point with electric field gradients (14 atoms, 320 k-points): 21 s on 4 vCPUs (AMD EPYC).", "r²SCAN single point (14 atoms, 320 k-points): 37 s on 4 vCPUs (AMD EPYC).", "Together these used 7.1 vCPU-minutes."]}}